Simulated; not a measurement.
{"series": "Ions by the loss of CO from RuHₙ(CO)4, in the gas", "what_changes": "the number of H ligands, n", "about": "These values are gathered from the members' own records, and the series may have further members that aren't given here. A pair of members is compared in the methods that have both. The methods disagree on it if two put it in opposite orders, each by more than any stated margin, and it's otherwise too close to tell if one is within that margin. Signs are counted likewise. A percentage is null where the mean size is within the margin. Agreement between methods doesn't show that they're right.", "quantities": [{"quantity": "the threshold at 0 K of dissociative ionisation, in eV", "methods_and_checks": ["A threshold is the least energy that an electron has to bring for the parts at rest, with no barrier or resonance calculated, and a negative one means that the step gives out energy. Single points in PySCF, in a triple-zeta basis with diffuse functions (quadruple zeta for CCSD(T)), on ωB97X-D3(BJ) structures, with a shared spin–orbit shift and, unless the value is vertical, zero-point energy. A member may never have been made. Each ion has the lowest form that any start reached. Other isomers weren't searched for, and may lie lower. The check that follows covers only the members that are marked as within it. On 16 measured thresholds of dissociative ionisation (of halomethanes, three hydrides and three carbonyls), ωB97M-V is off by a mean of 0.25 eV (2.1%), which passes the limit of 3% that was set beforehand, as do its trends."], "members": [{"member": "e⁻ + Ru(CO)4 → Ru(CO)3⁺ + CO + 2 e⁻", "note": "ωB97M-V is 0.44 eV from CCSD(T) for this value, so the main value is unsure. CCSD(T) is unsure, since its triples move it by 0.66 eV for this value.", "ωB97M-V": 8.77, "PBE0-D3(BJ)": 9.29, "r²SCAN-D4": 9.58, "B2GP-PLYP-D3(BJ)": 9.61, "CCSD(T)": 9.2}, {"member": "e⁻ + RuH(CO)4 → RuH(CO)3⁺ + CO + 2 e⁻", "note": "ωB97M-V lies 0.42 eV outside the other functionals' range for this value, so the main value is unsure. In smaller compounds of transition metals where it did so, CCSD(T) usually lay towards the others.", "ωB97M-V": 8.46, "PBE0-D3(BJ)": 8.88, "r²SCAN-D4": 9.09, "B2GP-PLYP-D3(BJ)": 8.91}, {"member": "e⁻ + RuH2(CO)4 → RuH2(CO)3⁺ (rearranged) + CO + 2 e⁻", "note": "RuH2(CO)3⁺ has 1 new H–H contact at a bonding distance (0.80 Å). So this value isn't comparable with an intact ion's. ωB97M-V lies 0.32 eV outside the other functionals' range for this value, so the main value is unsure. In smaller compounds of transition metals where it did so, CCSD(T) usually lay towards the others.", "ωB97M-V": 9.17, "PBE0-D3(BJ)": 9.49, "r²SCAN-D4": 9.78, "B2GP-PLYP-D3(BJ)": 9.65}], "agreement": {"margin": 0.05, "all methods": {"on_each_member's_sign": {"agree": 3, "disagree": 0}, "on_each_pair's_order": {"agree": 2, "disagree": 0, "too_close_to_tell": 1}}, "PBE0-D3(BJ) against ωB97M-V": {"on_each_member's_sign": {"agree": 3, "disagree": 0}, "on_each_pair's_order": {"agree": 3, "disagree": 0}, "mean_difference": 0.42, "mean_absolute_difference_as_percent_of_the_mean_size": 4.8, "mean_absolute_difference_in_changes_between_members_as_percent_of_their_mean_size": 28.2}, "r²SCAN-D4 against ωB97M-V": {"on_each_member's_sign": {"agree": 3, "disagree": 0}, "on_each_pair's_order": {"agree": 3, "disagree": 0}, "mean_difference": 0.683, "mean_absolute_difference_as_percent_of_the_mean_size": 7.8, "mean_absolute_difference_in_changes_between_members_as_percent_of_their_mean_size": 28.2}, "B2GP-PLYP-D3(BJ) against ωB97M-V": {"on_each_member's_sign": {"agree": 3, "disagree": 0}, "on_each_pair's_order": {"agree": 2, "disagree": 0, "too_close_to_tell": 1}, "mean_difference": 0.59, "mean_absolute_difference_as_percent_of_the_mean_size": 6.7, "mean_absolute_difference_in_changes_between_members_as_percent_of_their_mean_size": 54.9}}}, {"quantity": "the threshold at 0 K of dissociative attachment, with the electron on what remains, in eV", "methods_and_checks": ["A threshold is the least energy that an electron has to bring for the parts at rest, with no barrier or resonance calculated, and a negative one means that the step gives out energy. Single points in PySCF, in a triple-zeta basis with diffuse functions (quadruple zeta for CCSD(T)), on ωB97X-D3(BJ) structures, with a shared spin–orbit shift and, unless the value is vertical, zero-point energy. A member may never have been made. Each ion has the lowest form that any start reached. Other isomers weren't searched for, and may lie lower. Thresholds of attachment aren't checked against measurements."], "members": [{"member": "e⁻ + Ru(CO)4 → Ru(CO)3⁻ + CO", "ωB97M-V": 0.03, "PBE0-D3(BJ)": 0.01, "r²SCAN-D4": -0.11, "B2GP-PLYP-D3(BJ)": -0.17, "CCSD(T)": -0.12}, {"member": "e⁻ + RuH(CO)4 → RuH(CO)3⁻ + CO", "ωB97M-V": -0.69, "PBE0-D3(BJ)": -0.67, "r²SCAN-D4": -0.75, "B2GP-PLYP-D3(BJ)": -1.05}, {"member": "e⁻ + RuH2(CO)4 → RuH2(CO)3⁻ + CO", "ωB97M-V": -0.03, "PBE0-D3(BJ)": -0.08, "r²SCAN-D4": -0.17, "B2GP-PLYP-D3(BJ)": -0.09}], "agreement": {"margin": 0.05, "all methods": {"on_each_member's_sign": {"agree": 1, "disagree": 0, "too_close_to_tell": 2}, "on_each_pair's_order": {"agree": 2, "disagree": 1}}, "PBE0-D3(BJ) against ωB97M-V": {"on_each_member's_sign": {"agree": 1, "disagree": 0, "too_close_to_tell": 2}, "on_each_pair's_order": {"agree": 3, "disagree": 0}, "mean_difference": -0.0167, "mean_absolute_difference_as_percent_of_the_mean_size": 12.0, "mean_absolute_difference_in_changes_between_members_as_percent_of_their_mean_size": 9.7}, "r²SCAN-D4 against ωB97M-V": {"on_each_member's_sign": {"agree": 1, "disagree": 0, "too_close_to_tell": 2}, "on_each_pair's_order": {"agree": 3, "disagree": 0}, "mean_difference": -0.113, "mean_absolute_difference_as_percent_of_the_mean_size": 45.3, "mean_absolute_difference_in_changes_between_members_as_percent_of_their_mean_size": 11.1}, "B2GP-PLYP-D3(BJ) against ωB97M-V": {"on_each_member's_sign": {"agree": 1, "disagree": 0, "too_close_to_tell": 2}, "on_each_pair's_order": {"agree": 2, "disagree": 1}, "mean_difference": -0.207, "mean_absolute_difference_as_percent_of_the_mean_size": 82.7, "mean_absolute_difference_in_changes_between_members_as_percent_of_their_mean_size": 41.7}}}]}